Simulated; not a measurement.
{"what": "The least recoil energy that knocks HfBr off a surface, as in sputtering and in the ion step of plasma atomic layer etching", "surface": "bare monoclinic HfO₂(-111), then modified (O replaced by 2 Br: 1 in the cell, or 0.8 per nm²)", "kick": "It's given to the group HfBr, led by its Hf, with ligands that it shared with its neighbours, along the outward normal. All its atoms get the same velocity, whereas a real collision usually hits one. Of a recoil of the Hf alone, only 69% would be the motion of the group as a whole, so its threshold could be quite different.", "series": "Other records change the material, its ending, the modifier, its coverage, the kicked atoms or the angle.", "method": "Born–Oppenheimer molecular dynamics in plane-wave PAW DFT, with r²SCAN in VASP, a cutoff of 400 eV and no dipole correction. It has Γ alone, Gaussian smearing of 0.08 eV, whose free energy it follows, and the PAW files Br, Hf_pv and O.", "search": "The kicked atoms are given one common velocity, and the rest start still, at 0 K. Velocity Verlet moves them on VASP's forces, with no thermostat and a time step that keeps each move under about 0.1 Å. As bonds stretch, the electrons are solved again from spin-polarised starts, and a lower state is taken. A trial near the threshold then goes back to about where that state became the lower. The energy that it still gains is added to the outward motion of the kicked atoms and their ligands. A trial ends once the leading atom has turned back, or has come clear, with whatever it carries, by 2.5 Å more than the covalent radii's sum and at least 4 Å, or by 0.8 Å less once it's over the whole slab and pulled by under 0.2 eV/Å. One that does neither in 1.6 ps or 700 steps, or that nears the slab's next image, counts as not leaving. One that is clear counts as leaving if it has energy to spare. That is its kinetic energy along the normal, less the binding that remains and the numerical drift of the total energy, of which a hot molecule, or one with atoms that weren't kicked, is charged only its rise's share. The binding comes from the slab and the fragment calculated apart, each neutral and as it stands. Kicks are tried until one that takes it off and one that doesn't lie within 6%. That assumes that a stronger kick never does less, which can fail where the atom runs into others or can take them with it. Where that seemed likely, a weaker kick was tried too.", "limits": "This is one site and one direction, and counts only the first flight. What leaves is taken to be neutral, and the electrons stay in their lowest state that was found. Their total spin is free to change, which a real flight may be too quick for, and would then cost more. There are no vibrations, which would spread the threshold, and no spin–orbit coupling, which would lower it for a heavy open-shell atom. It isn't the ion energy at which sputtering begins, since an ion passes on only part of its energy, and that has to be turned outwards.", "check_against_measurements": "Three thresholds in r²SCAN were checked against electron-beam damage. A threshold's largest part is the energy to free an atom, which was checked by 24 elements' cohesive energies, without zero-point or spin–orbit terms. In r²SCAN those are a mean of 0.36 eV (6%) off, and the differences between elements 0.51 eV (25%), of which 94% have the right sign. The three thresholds meet the marks that were set beforehand, and those differences miss theirs, of 20%. Neither check has a surface of this sort, so it's unchecked.", "slab": "Hf₃₆Br₂O₇₁, over 131 Å². The slab was cut from the bulk crystal, with 3 trilayers, of which the lowest is held. Its back is bare and relaxed. The modified layer is the lowest, in r²SCAN+rVV10 in our DFT code, of those that learned potentials proposed after 6,007 trial structures. A plasma leaves a layer that is less ordered, and often thicker. Its lattice is r²SCAN+rVV10's, from our DFT code. Its free atoms were relaxed in r²SCAN in VASP, to a largest force of 0.03 eV/Å.", "threshold_in_r²SCAN": {"eV": 19.8, "between_eV": [19.54, 20.61], "found": "where the spare energy vanishes, by interpolation", "the_Hf_leaves_just_above_it_as": "HfBrO₂"}, "doubts": ["Some of these results are doubtful; see the notes after them."], "the_kicked_atoms": {"about": "In r²SCAN, before the kick. Bonds are judged by distance, up to 1.25 times the covalent radii's sum, but none is counted between a compound's cations, and only one for an H on a non-metal. Bader's charges scatter by about 0.1 e between like atoms.", "kicked_mass_Da": 258.4, "depth_of_the_Hf_under_the_highest_atom_Å": 2.67, "bonds_to_the_rest_Å": {"Hf–O": [2.04, 2.05, 2.15, 2.15, 2.16, 2.2], "Br–Hf": [2.71]}, "bonds_within_the_group_Å": {"Hf–Br": [2.85]}, "in_the_way": "Going straight, a kicked Hf would pass 1.74 Å from O 103. They're 2.05 Å apart at rest, and their covalent radii sum to 2.41. That atom is carried off too.", "Bader_charges_e": {"the_kicked_Hf": 2.58, "the_whole_group": 1.92, "mean_of_the_atoms_that_hold_it": {"Hf": 2.58, "O": -1.32}}, "the_slab's_gap_on_these_k_points_eV": 4.2}, "frozen_removal_energy": {"about": "The energy to take the kicked atoms far away with every atom frozen, theirs and the slab's, as single points on the r²SCAN structure. The slab and the free atoms are each neutral, and each the lowest that a few starting spins led to. The other methods start from r²SCAN's electronic states, and only rVV10 has long-range dispersion. Nothing relaxes, so it's more than a desorption energy.", "eV": {"r²SCAN": 21.65, "r²SCAN+rVV10": 22.17, "PBEsol": 21.51, "RPBE": 18.83, "HSE06": 21.68}, "the_methods": "agree that it costs energy", "spread_eV": 3.34, "spread_%_of_r²SCAN's": 15.4, "moments_in_r²SCAN_μB": {"free HfBr": 1, "the slab that is left": 3.0}}, "trials_in_r²SCAN": [{"kick_eV": 19.54, "outcome": "HfBrO₂ comes clear, but would fall back", "after_fs": 299, "steps_calculated": 107, "highest_rise_of_the_group's_centre_Å": 6.14, "kinetic_energy_along_the_normal_eV": 2.19, "binding_that_remains_eV": 2.07, "spare_eV": -0.23, "drift_of_the_total_energy_%_of_the_kick": 2.8}, {"kick_eV": 20.61, "outcome": "HfBrO₂ leaves", "after_fs": 280, "steps_calculated": 103, "highest_rise_of_the_group's_centre_Å": 6.29, "kinetic_energy_along_the_normal_eV": 3.21, "binding_that_remains_eV": 1.94, "spare_eV": 0.87, "drift_of_the_total_energy_%_of_the_kick": 2.8}, {"kick_eV": 30.61, "outcome": "HfBrO₂ leaves", "after_fs": 169, "steps_calculated": 78, "highest_rise_of_the_group's_centre_Å": 6.08, "kinetic_energy_along_the_normal_eV": 13.53, "binding_that_remains_eV": 1.61, "spare_eV": 11.6, "drift_of_the_total_energy_%_of_the_kick": 1.2}], "the_slowest_flight_that_left": {"about": "In r²SCAN, after the kick of 20.61 eV. The rise, the kinetic energy and the pull are along the normal, for the centre of mass of the kicked atoms with any ligands that hung on them, less any that have broken away. Their moment is that within the PAW spheres, which hold only part of it.", "columns": ["fs", "rise_Å", "kinetic_energy_eV", "the_cell's_potential_energy_eV", "pull_back_eV_per_Å", "moment_μB"], "rows": [[14.54, 0.56, 18.35, 2.0, 6.14, 0.0], [29.54, 1.09, 15.15, 4.22, 5.76, 0.0], [43.29, 1.53, 12.73, 5.82, 5.0, 0.0], [60.76, 2.04, 10.59, 7.75, 3.39, 0.0], [78.48, 2.52, 9.13, 9.33, 2.81, 0.0], [99.48, 3.05, 7.79, 10.68, 2.3, 0.0], [120.48, 3.53, 6.35, 10.75, 3.49, 0.0], [143.96, 4.02, 5.28, 11.69, 1.03, 0.0], [170.73, 4.53, 4.33, 12.44, 1.74, 0.0], [199.67, 5.03, 3.62, 14.2, 2.15, 0.0], [229.71, 5.5, 3.21, 13.64, 0.37, 0.0], [262.84, 6.02, 3.43, 13.39, -0.37, 0.0]], "hardest_pull_eV_per_Å": 6.2, "at_a_rise_of_Å": 0.65, "as_HfBrO₂_comes_clear": {"angle_from_the_normal_deg": 16, "kinetic_energy_of_its_sideways_motion_eV": 0.26, "kinetic_energy_of_its_rotation_and_vibration_eV": 1.48, "kinetic_energy_of_the_slab_eV": 2.45, "largest_move_of_an_atom_of_the_slab_Å": 1.42}}, "tests_of_the_method": {"The frozen removal energy in r²SCAN on a shifted 2×2 mesh": {"eV": 21.65, "difference_eV": 0.0, "difference_%": 0.0}, "The whole search in PBEsol, on the slab relaxed in it at the same lattice": {"eV": 18.67, "difference_eV": -1.09, "difference_%": -5.5, "between_eV": [18.55, 19.2]}, "The whole search in RPBE, on the slab relaxed in it at the same lattice": {"eV": 16.8, "difference_eV": -2.97, "difference_%": -15.0, "between_eV": [16.07, 16.95]}}, "structure": {"about": "In Å, with atoms counted from 0.", "cell": [[11.87, 0.0, 0.0], [-4.945, 11.033, 0.0], [0.0, 0.0, 23.8]], "symbols": ["O", "O", "O", "O", "O", "O", "O", "O", "O", "Hf", "Hf", "Hf", "O", "O", "O", "Hf", "Hf", "Hf", "Hf", "Hf", "Hf", "O", "O", "O", "Hf", "Hf", "Hf", "O", "O", "O", "O", "O", "O", "O", "O", "O", "O", "O", "O", "O", "O", "O", "O", "O", "O", "Hf", "Hf", "Hf", "O", "O", "O", "Hf", "Hf", "Hf", "Hf", "Hf", "Hf", "O", "O", "O", "Hf", "Hf", "Hf", "O", "O", "O", "O", "O", "O", "O", "O", "O", "O", "O", "O", "O", "O", "O", "O", "O", "O", "Hf", "Hf", "Hf", "O", "O", "O", "Hf", "Hf", "Hf", "Hf", "Hf", "Hf", "O", "O", "O", "Hf", "Hf", "Hf", "O", "O", "O", "O", "O", "O", "O", "O", "Br", "Br"], "positions": [[-3.286, 10.529, 2.0], [2.319, 6.852, 2.0], [7.924, 3.174, 2.0], [4.985, 4.093, 2.448], [10.59, 0.416, 2.448], [-0.62, 7.771, 2.448], [4.385, 0.5, 2.553], [5.045, 7.855, 2.553], [-1.22, 4.177, 2.553], [-1.768, 9.662, 2.904], [3.837, 5.984, 2.904], [9.442, 2.306, 2.904], [2.559, 4.306, 2.949], [8.164, 0.628, 2.949], [-3.046, 7.983, 2.949], [3.79, 2.556, 3.16], [4.451, 9.911, 3.16], [-1.815, 6.234, 3.16], [0.645, 3.773, 3.445], [6.25, 0.095, 3.445], [6.91, 7.45, 3.445], [1.771, 1.988, 3.136], [2.431, 9.343, 3.136], [8.036, 5.665, 3.136], [0.579, 0.316, 3.425], [1.239, 7.671, 3.425], [6.844, 3.994, 3.425], [5.826, 2.098, 3.943], [6.486, 9.454, 3.943], [0.221, 5.776, 3.943], [0.09, 9.564, 4.154], [5.695, 5.886, 4.154], [-0.571, 2.208, 4.154], [-2.697, 10.416, 4.492], [2.908, 6.738, 4.492], [8.513, 3.06, 4.492], [3.738, 2.876, 5.124], [4.397, 10.253, 5.117], [-1.869, 6.586, 5.126], [1.032, 3.861, 5.486], [6.631, 0.174, 5.497], [7.299, 7.532, 5.493], [0.218, 0.263, 5.726], [0.89, 7.635, 5.729], [6.496, 3.945, 5.727], [5.488, 2.025, 6.024], [6.161, 9.375, 6.032], [-0.129, 5.713, 6.017], [4.227, 0.425, 6.257], [4.881, 7.778, 6.174], [-1.39, 4.113, 6.173], [0.356, 9.613, 6.312], [5.982, 5.918, 6.263], [-0.279, 2.245, 6.267], [-2.692, 10.881, 6.497], [2.947, 7.195, 6.452], [8.548, 3.553, 6.491], [-1.559, 9.035, 6.57], [4.036, 5.349, 6.551], [9.657, 1.674, 6.589], [2.762, 3.753, 6.724], [8.388, 0.097, 6.708], [-2.848, 7.455, 6.757], [1.77, 1.835, 7.016], [2.422, 9.184, 7.037], [8.039, 5.524, 7.03], [1.621, 5.61, 7.252], [7.229, 1.924, 7.255], [-3.976, 9.284, 7.264], [4.533, 2.919, 7.61], [5.115, 10.186, 7.599], [-1.09, 6.571, 7.619], [0.447, 10.047, 8.402], [6.01, 6.384, 8.267], [-0.226, 2.812, 8.245], [-2.36, 10.932, 8.621], [3.241, 7.265, 8.563], [8.817, 3.57, 8.597], [2.432, 3.702, 8.796], [8.03, -0.01, 8.804], [-3.204, 7.375, 8.839], [1.376, 1.798, 9.334], [2.202, 9.044, 9.166], [7.7, 5.467, 9.327], [0.144, 0.164, 9.264], [0.948, 7.494, 9.618], [6.506, 3.779, 9.644], [2.019, 5.681, 9.3], [7.598, 1.994, 9.304], [-3.582, 9.383, 9.432], [4.491, 3.254, 9.565], [5.14, 10.602, 9.55], [-1.1, 6.905, 9.573], [5.684, 1.431, 9.776], [6.365, 8.868, 9.832], [0.135, 5.162, 9.838], [-0.7, 10.896, 9.855], [5.121, 7.159, 9.856], [-1.192, 3.499, 9.83], [-1.532, 8.874, 9.968], [3.888, 5.31, 10.173], [9.475, 1.604, 10.16], [3.292, 1.762, 10.214], [3.944, 9.015, 10.252], [-2.313, 5.361, 10.275], [6.621, 6.293, 10.747], [0.285, 2.584, 10.738], [-3.077, 10.546, 11.831], [1.129, 9.988, 11.629]], "held_atoms": [0, 1, 2, 3, 4, 5, 6, 7, 8, 9, 10, 11, 12, 13, 14, 15, 16, 17, 18, 19, 20, 21, 22, 23, 24, 25, 26, 27, 28, 29, 30, 31, 32, 33, 34, 35], "kicked_atoms": [82, 108], "direction_of_the_kick": [0, 0, 1], "moves_of_over_0.2_Å_by_the_end_of_the_trial_at_20.61_eV": {"O 71": [0.04, 0.24, 0.05], "O 72": [-0.22, 0.11, -0.19], "O 73": [0.06, -0.22, 0.12], "O 75": [-0.19, -0.02, 0.1], "O 76": [0.16, -0.02, 0.12], "Hf 82": [0.07, -0.22, 6.31], "Hf 83": [0.22, -0.13, 0.01], "O 84": [-0.22, 0.14, 0.07], "O 85": [-0.04, 1.88, 4.71], "Hf 87": [0.21, 0.08, 0.0], "O 94": [-0.61, -0.11, -0.05], "O 95": [0.47, 1.29, 0.37], "Hf 96": [-0.04, -0.1, -0.23], "Hf 97": [0.1, -0.35, 0.16], "Hf 98": [-0.2, -0.34, 0.13], "O 100": [0.12, -0.18, 0.13], "O 103": [-0.44, -1.16, 4.24], "O 104": [0.34, -0.13, -0.16], "O 105": [0.25, -0.1, 0.04], "O 106": [0.08, 0.32, 0.03], "Br 107": [-0.44, -0.22, 0.04], "Br 108": [1.52, -1.09, 6.26]}}, "notes_on_the_results": {"doubts": ["At 20.61 eV, HfBrO₂ came clear with no moment, though it has an odd number of electrons when neutral. So it's probably an ion there, and the binding that remains, 1.94 eV (9% of the kick), includes the cost of making it neutral. As an ion, it may leave after a weaker kick."]}, "run_times": ["r²SCAN relaxation in VASP (109 atoms): 851 s on 32 vCPUs (Intel Xeon).", "single point in VASP (r²SCAN), 7 runs (105 to 109 atoms): 175 to 826 s each on 32 vCPUs (AMD EPYC, Intel Xeon).", "single points of a free atom or molecule in VASP, in several spin states (r²SCAN), 4 runs (2 to 4 atoms): 208 to 589 s each on 16 vCPUs (AMD EPYC, Intel Xeon).", "a leg of a r²SCAN trajectory in VASP, 6 runs (109 atoms): 2,403 to 4,776 s each on 32 vCPUs (AMD EPYC, Intel Xeon).", "PBEsol relaxation in VASP (109 atoms): 300 s on 32 vCPUs (Intel Xeon).", "a leg of a PBEsol trajectory in VASP, 5 runs (109 atoms): 1,387 to 4,594 s each on 32 vCPUs (AMD EPYC, Intel Xeon).", "single point in VASP (PBEsol), 3 runs (105 atoms): 347 to 487 s each on 32 vCPUs (AMD EPYC).", "single points of a free atom or molecule in VASP, in several spin states (PBEsol), 3 runs (4 atoms): 124 to 301 s each on 16 vCPUs (AMD EPYC).", "RPBE relaxation in VASP (109 atoms): 432 s on 32 vCPUs (AMD EPYC).", "a leg of a RPBE trajectory in VASP, 4 runs (109 atoms): 1,435 to 4,564 s each on 32 vCPUs (AMD EPYC, Intel Xeon).", "single point in VASP (RPBE), 3 runs (105 atoms): 248 to 403 s each on 32 vCPUs (AMD EPYC, Intel Xeon).", "single points of a free atom or molecule in VASP, in several spin states (RPBE), 3 runs (4 atoms): 87 to 127 s each on 16 vCPUs (AMD EPYC).", "single points in VASP (r²SCAN, r²SCAN+rVV10, PBEsol, RPBE), 2 runs (107 to 109 atoms): 202 to 560 s each on 32 vCPUs (AMD EPYC).", "single points of a free atom or molecule in VASP, in several spin states (r²SCAN, r²SCAN+rVV10, PBEsol, RPBE) (2 atoms): 435 s on 16 vCPUs (AMD EPYC).", "r²SCAN single point in VASP, with Bader's charges by critic2 (109 atoms): 133 s on 32 vCPUs (AMD EPYC).", "single points in VASP (r²SCAN, HSE06), 2 runs (107 to 109 atoms): 1,256 to 2,574 s each on 32 vCPUs (AMD EPYC, Intel Xeon).", "single points of a free atom or molecule in VASP, in several spin states (r²SCAN, HSE06) (2 atoms): 398 s on 16 vCPUs (AMD EPYC)."]}